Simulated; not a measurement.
{"material": "Si₀.₄₃₇₅Ge₀.₅₆₂₅/Ge on Si(001)", "family": "junctions of silicon, germanium and tin", "design": {"substrate": "Si", "face": "001", "first": "Si0.4375Ge0.5625", "second": "Ge"}, "junction": "Si₀.₄₃₇₅Ge₀.₅₆₂₅/Ge on Si(001)", "substrate": "Si", "face": "001", "method": "VASP. Each layer is strained to the substrate's lattice and relaxed in r²SCAN+rVV10. Its band edges are HSE06's, plus the shift that spin–orbit coupling gives the valence edge in r²SCAN. A superlattice of the two, relaxed in r²SCAN, lines them up. An alloy's conduction edge is the centre of its lowest unfolded valley. Its valence edge comes from the centre of its cell's three top levels, split again by the standard three-band formula, with its parents' calculated splitting under this strain and the cell's own strength of spin–orbit coupling.", "check_against_measurements": {"summary": "Against 19 measured junctions on (001), the barrier for holes missed by 0.10 eV on average, which passed narrowly. Most were measured by only one laboratory each, 17 have pure silicon as one side, and only three differ in tin, by up to 10%. The four barriers for electrons all join silicon to alloys with at most 35% germanium, so those in germanium-rich or tin alloys are unchecked, as are junctions of germanium with its tin alloys, the (110) face and the gaps.", "properties": {"barrier for holes": {"bar": "met", "least_change_taken_as_resolved": "0.2 eV"}, "barrier for electrons": {"bar": "missed, with only four measured junctions against the six needed, though those were 0.05 eV off on average", "least_change_taken_as_resolved": "0.2 eV"}}}, "limits": "The atoms are at rest and the interfaces abrupt. Each layer is taken as coherent and uniform, whether or not it could be grown so. This method's gaps are mostly too small, by up to about 0.3 eV in cubic III–V compounds, 0.5 in cubic II–VI ones and 0.9 in ZnO, so it can close a narrow gap that is really open. Against the centre of the top levels in cells of 256 atoms, in r²SCAN without spin–orbit coupling, an alloy's valence edge was mostly within 0.04 eV, but up to 0.12 too low in alloys of very unlike anions, whose highest, partly localised level lay up to 0.18 above it. The small cell also mixes the valleys, so the conduction edge can lie 0.3 eV above the cell's lowest level, and is then uncertain by about 0.1.", "definition": "A barrier is the step in energy that a carrier meets in passing from the first layer into the second, as the mean of the superlattice's two interfaces. For electrons it is the second layer's conduction edge less the first's, and for holes the first layer's valence edge less the second's.", "barriers_eV": {"HSE06": {"electrons": 0.195, "holes": -0.439}, "HSE06 with spin–orbit coupling": {"electrons": 0.195, "holes": -0.473}}, "alignment_as_calculated": "of type II, with electrons in the first layer and holes in the second, whose edges lie 0.26 eV apart, though its smaller barrier is near enough to zero for the method's error to change the type", "first_layer": {"material": "Si0.4375Ge0.5625", "cell": "one special quasirandom structure of 32 atoms", "unstrained_a_by_Vegards_law_A": 5.555, "mean_strain_in_plane_percent": -2.21, "strain_along_growth_axis_percent": 1.36, "mean_tensile_stress_in_plane_GPa": -3.6, "mean_bond_lengths_A": {"Ge–Ge": 2.417, "Si–Ge": 2.376, "Si–Si": 2.338}, "band_gap_eV": {"HSE06": 0.798, "HSE06 with spin–orbit coupling": 0.733}, "HSE06_valleys_above_conduction_edge_eV": {"Δ": [0.0, 0.0, 0.31], "X": [0.14, 0.14, 0.43], "L": [0.56, 0.58, 0.57, 0.54], "Γ": [1.69]}, "splitting_of_top_two_valence_bands_from_its_parents_under_this_strain_eV": 0.1, "small_cells_own_highest_level_above_the_valence_edge_eV": 0.002, "structure_before_relaxing": {"cell_A": [[7.682, 0.0, 0.0], [0.0, 7.682, 0.0], [0.0, 0.0, 11.346]], "symbols": ["Si", "Ge", "Ge", "Si", "Si", "Si", "Ge", "Si", "Ge", "Ge", "Si", "Si", "Ge", "Ge", "Si", "Ge", "Ge", "Si", "Ge", "Si", "Ge", "Si", "Ge", "Ge", "Ge", "Ge", "Si", "Ge", "Ge", "Si", "Si", "Ge"], "positions_A": [[0.0, 0.0, 0.709], [1.92, 0.0, 2.127], [1.92, 1.92, 3.546], [0.0, 1.92, 4.964], [0.0, 0.0, 6.382], [1.92, 0.0, 7.801], [1.92, 1.92, 9.219], [0.0, 1.92, 10.637], [0.0, 3.841, 0.709], [1.92, 3.841, 2.127], [1.92, 5.762, 3.546], [0.0, 5.762, 4.964], [0.0, 3.841, 6.382], [1.92, 3.841, 7.801], [1.92, 5.762, 9.219], [0.0, 5.762, 10.637], [3.841, 0.0, 0.709], [5.762, 0.0, 2.127], [5.762, 1.92, 3.546], [3.841, 1.92, 4.964], [3.841, 0.0, 6.382], [5.762, 0.0, 7.801], [5.762, 1.92, 9.219], [3.841, 1.92, 10.637], [3.841, 3.841, 0.709], [5.762, 3.841, 2.127], [5.762, 5.762, 3.546], [3.841, 5.762, 4.964], [3.841, 3.841, 6.382], [5.762, 3.841, 7.801], [5.762, 5.762, 9.219], [3.841, 5.762, 10.637]]}, "structure_after_relaxing": {"cell_A": [[7.682, 0.0, 0.0], [0.0, 7.682, 0.0], [0.0, 0.0, 11.261]], "symbols": ["Si", "Ge", "Ge", "Si", "Si", "Si", "Ge", "Si", "Ge", "Ge", "Si", "Si", "Ge", "Ge", "Si", "Ge", "Ge", "Si", "Ge", "Si", "Ge", "Si", "Ge", "Ge", "Ge", "Ge", "Si", "Ge", "Ge", "Si", "Si", "Ge"], "positions_A": [[-0.029, 0.014, 0.704], [1.887, -0.02, 2.116], [1.914, 1.913, 3.576], [-0.008, 1.889, 4.97], [-0.001, -0.014, 6.335], [1.888, -0.023, 7.725], [1.882, 1.88, 9.151], [-0.01, 1.889, 10.579], [-0.0, 3.828, 0.676], [1.908, 3.864, 2.146], [1.884, 5.773, 3.544], [-0.007, 5.795, 4.918], [-0.03, 3.855, 6.305], [1.909, 3.861, 7.751], [1.911, 5.796, 9.122], [-0.007, 5.797, 10.524], [3.871, -0.016, 0.732], [5.795, -0.022, 2.117], [5.769, 1.88, 3.547], [3.85, 1.906, 4.947], [3.841, 0.012, 6.363], [5.793, -0.021, 7.725], [5.8, 1.914, 9.122], [3.849, 1.909, 10.552], [3.841, 3.858, 0.704], [5.774, 3.862, 2.145], [5.799, 5.797, 3.519], [3.848, 5.773, 4.888], [3.872, 3.826, 6.334], [5.775, 3.863, 7.749], [5.771, 5.77, 9.097], [3.848, 5.775, 10.494]]}}, "second_layer": {"material": "Ge", "cell": "four atoms", "unstrained_a_by_Vegards_law_A": 5.65, "mean_strain_in_plane_percent": -3.86, "strain_along_growth_axis_percent": 2.84, "mean_tensile_stress_in_plane_GPa": -6.5, "mean_bond_lengths_A": {"Ge–Ge": 2.408}, "band_gap_eV": {"HSE06": 0.553, "HSE06 with spin–orbit coupling": 0.455}, "HSE06_valleys_above_conduction_edge_eV": {"Δ": [-0.0, -0.0, 0.68], "L": [0.13, 0.13, 0.13, 0.13], "X": [0.23, 0.23, 0.83], "Γ": [0.62]}, "r2SCAN_splitting_of_top_two_valence_bands_eV": 0.162, "structure_before_relaxing": {"cell_A": [[3.841, 0.0, 0.0], [0.0, 3.841, 0.0], [0.0, 0.0, 5.863]], "symbols": ["Ge", "Ge", "Ge", "Ge"], "positions_A": [[0.0, 0.0, 0.733], [1.92, 0.0, 2.199], [1.92, 1.92, 3.664], [0.0, 1.92, 5.13]]}, "structure_after_relaxing": {"cell_A": [[3.841, 0.0, 0.0], [0.0, 3.841, 0.0], [0.0, 0.0, 5.81]], "symbols": ["Ge", "Ge", "Ge", "Ge"], "positions_A": [[0.0, -0.0, 0.726], [1.92, 0.0, 2.179], [1.92, 1.92, 3.632], [-0.0, 1.92, 5.084]]}}, "superlattice_before_relaxing": {"cell_A": [[7.682, 0.0, 0.0], [0.0, 7.682, 0.0], [0.0, 0.0, 34.323]], "symbols": ["Si", "Ge", "Ge", "Si", "Si", "Si", "Ge", "Si", "Ge", "Ge", "Si", "Si", "Ge", "Ge", "Si", "Ge", "Ge", "Si", "Ge", "Si", "Ge", "Si", "Ge", "Ge", "Ge", "Ge", "Si", "Ge", "Ge", "Si", "Si", "Ge", "Si", "Ge", "Ge", "Si", "Ge", "Ge", "Si", "Si", "Ge", "Si", "Ge", "Si", "Ge", "Ge", "Si", "Ge", "Ge", "Ge", "Ge", "Ge", "Ge", "Ge", "Ge", "Ge", "Ge", "Ge", "Ge", "Ge", "Ge", "Ge", "Ge", "Ge", "Ge", "Ge", "Ge", "Ge", "Ge", "Ge", "Ge", "Ge", "Ge", "Ge", "Ge", "Ge", "Ge", "Ge", "Ge", "Ge", "Ge", "Ge", "Ge", "Ge", "Ge", "Ge", "Ge", "Ge", "Ge", "Ge", "Ge", "Ge", "Ge", "Ge", "Ge", "Ge"], "positions_A": [[7.653, 0.014, 0.704], [1.887, 7.662, 2.116], [1.914, 1.913, 3.576], [7.674, 1.889, 4.97], [7.681, 7.668, 6.335], [1.888, 7.659, 7.725], [1.882, 1.88, 9.151], [7.672, 1.889, 10.579], [7.682, 3.828, 0.676], [1.908, 3.864, 2.146], [1.884, 5.773, 3.544], [7.675, 5.795, 4.918], [7.652, 3.855, 6.305], [1.909, 3.861, 7.751], [1.911, 5.796, 9.122], [7.675, 5.797, 10.524], [3.871, 7.666, 0.732], [5.795, 7.66, 2.117], [5.769, 1.88, 3.547], [3.85, 1.906, 4.947], [3.841, 0.012, 6.363], [5.793, 7.661, 7.725], [5.8, 1.914, 9.122], [3.849, 1.909, 10.552], [3.841, 3.858, 0.704], [5.774, 3.862, 2.145], [5.799, 5.797, 3.519], [3.848, 5.773, 4.888], [3.872, 3.826, 6.334], [5.775, 3.863, 7.749], [5.771, 5.77, 9.097], [3.848, 5.775, 10.494], [7.653, 0.014, 11.965], [1.887, 7.662, 13.377], [1.914, 1.913, 14.838], [7.674, 1.889, 16.231], [7.682, 3.828, 11.937], [1.908, 3.864, 13.407], [1.884, 5.773, 14.805], [7.675, 5.795, 16.179], [3.871, 7.666, 11.993], [5.795, 7.66, 13.378], [5.769, 1.88, 14.808], [3.85, 1.906, 16.208], [3.841, 3.858, 11.965], [5.774, 3.862, 13.407], [5.799, 5.797, 14.78], [3.848, 5.773, 16.149], [0.0, 0.0, 17.618], [1.92, 0.0, 19.071], [1.92, 1.92, 20.523], [0.0, 1.92, 21.976], [0.0, 0.0, 23.428], [1.92, 0.0, 24.881], [1.92, 1.92, 26.334], [0.0, 1.92, 27.786], [0.0, 0.0, 29.239], [1.92, 0.0, 30.691], [1.92, 1.92, 32.144], [0.0, 1.92, 33.597], [0.0, 3.841, 17.618], [1.92, 3.841, 19.071], [1.92, 5.762, 20.523], [0.0, 5.762, 21.976], [0.0, 3.841, 23.428], [1.92, 3.841, 24.881], [1.92, 5.762, 26.334], [0.0, 5.762, 27.786], [0.0, 3.841, 29.239], [1.92, 3.841, 30.691], [1.92, 5.762, 32.144], [0.0, 5.762, 33.597], [3.841, 0.0, 17.618], [5.762, 0.0, 19.071], [5.762, 1.92, 20.523], [3.841, 1.92, 21.976], [3.841, 0.0, 23.428], [5.762, 0.0, 24.881], [5.762, 1.92, 26.334], [3.841, 1.92, 27.786], [3.841, 0.0, 29.239], [5.762, 0.0, 30.691], [5.762, 1.92, 32.144], [3.841, 1.92, 33.597], [3.841, 3.841, 17.618], [5.762, 3.841, 19.071], [5.762, 5.762, 20.523], [3.841, 5.762, 21.976], [3.841, 3.841, 23.428], [5.762, 3.841, 24.881], [5.762, 5.762, 26.334], [3.841, 5.762, 27.786], [3.841, 3.841, 29.239], [5.762, 3.841, 30.691], [5.762, 5.762, 32.144], [3.841, 5.762, 33.597]]}, "superlattice_after_relaxing": {"cell_A": [[7.682, 0.0, 0.0], [0.0, 7.682, 0.0], [0.0, 0.0, 34.323]], "symbols": ["Si", "Ge", "Ge", "Si", "Si", "Si", "Ge", "Si", "Ge", "Ge", "Si", "Si", "Ge", "Ge", "Si", "Ge", "Ge", "Si", "Ge", "Si", "Ge", "Si", "Ge", "Ge", "Ge", "Ge", "Si", "Ge", "Ge", "Si", "Si", "Ge", "Si", "Ge", "Ge", "Si", "Ge", "Ge", "Si", "Si", "Ge", "Si", "Ge", "Si", "Ge", "Ge", "Si", "Ge", "Ge", "Ge", "Ge", "Ge", "Ge", "Ge", "Ge", "Ge", "Ge", "Ge", "Ge", "Ge", "Ge", "Ge", "Ge", "Ge", "Ge", "Ge", "Ge", "Ge", "Ge", "Ge", "Ge", "Ge", "Ge", "Ge", "Ge", "Ge", "Ge", "Ge", "Ge", "Ge", "Ge", "Ge", "Ge", "Ge", "Ge", "Ge", "Ge", "Ge", "Ge", "Ge", "Ge", "Ge", "Ge", "Ge", "Ge", "Ge"], "positions_A": [[7.659, -0.001, 0.713], [1.887, 7.664, 2.125], [1.914, 1.91, 3.59], [7.674, 1.887, 4.979], [7.68, 7.666, 6.34], [1.887, 7.658, 7.728], [1.88, 1.878, 9.155], [7.671, 1.887, 10.583], [7.682, 3.84, 0.697], [1.909, 3.861, 2.163], [1.886, 5.774, 3.552], [7.675, 5.796, 4.921], [7.651, 3.856, 6.309], [1.908, 3.861, 7.756], [1.91, 5.797, 9.126], [7.674, 5.799, 10.526], [3.866, 7.675, 0.729], [5.794, 7.662, 2.115], [5.77, 1.875, 3.557], [3.851, 1.905, 4.955], [3.841, 0.012, 6.371], [5.794, 7.66, 7.729], [5.801, 1.913, 9.124], [3.849, 1.907, 10.555], [3.84, 3.846, 0.719], [5.772, 3.858, 2.161], [5.797, 5.801, 3.523], [3.849, 5.774, 4.895], [3.873, 3.826, 6.34], [5.776, 3.863, 7.754], [5.772, 5.77, 9.099], [3.848, 5.776, 10.494], [7.651, 0.013, 11.97], [1.885, 7.662, 13.38], [1.917, 1.917, 14.835], [7.677, 1.918, 16.221], [7.682, 3.828, 11.938], [1.909, 3.866, 13.405], [1.883, 5.77, 14.808], [7.678, 5.768, 16.182], [3.873, 7.664, 11.999], [5.796, 7.659, 13.39], [5.766, 1.89, 14.812], [3.847, 1.912, 16.212], [3.84, 3.859, 11.963], [5.772, 3.864, 13.404], [5.8, 5.79, 14.789], [3.845, 5.772, 16.155], [-0.0, -0.006, 17.604], [1.918, -0.002, 19.066], [1.918, 1.925, 20.511], [0.001, 1.922, 21.97], [0.001, 0.0, 23.423], [1.921, 0.001, 24.876], [1.921, 1.921, 26.33], [0.001, 1.922, 27.782], [-0.0, 0.001, 29.233], [1.921, 0.0, 30.684], [1.92, 1.91, 32.149], [-0.004, 1.887, 33.604], [-0.006, 3.849, 17.593], [1.918, 3.844, 19.05], [1.921, 5.759, 20.514], [0.001, 5.761, 21.97], [0.001, 3.842, 23.424], [1.921, 3.841, 24.876], [1.921, 5.761, 26.33], [0.001, 5.761, 27.783], [0.001, 3.84, 29.238], [1.917, 3.84, 30.7], [1.916, 5.771, 32.144], [-0.004, 5.792, 33.603], [3.842, 0.015, 17.619], [5.764, -0.002, 19.068], [5.764, 1.923, 20.514], [3.841, 1.921, 21.966], [3.84, 0.001, 23.421], [5.761, 0.001, 24.876], [5.761, 1.922, 26.33], [3.84, 1.923, 27.783], [3.841, 0.001, 29.233], [5.761, 0.001, 30.684], [5.761, 1.916, 32.142], [3.844, 1.916, 33.6], [3.847, 3.828, 17.601], [5.764, 3.845, 19.06], [5.762, 5.76, 20.518], [3.841, 5.762, 21.969], [3.841, 3.841, 23.422], [5.761, 3.841, 24.876], [5.761, 5.761, 26.33], [3.84, 5.759, 27.785], [3.84, 3.84, 29.243], [5.764, 3.84, 30.691], [5.765, 5.765, 32.137], [3.844, 5.765, 33.584]]}, "run_times": ["r²SCAN+rVV10 relaxation of a strained layer in VASP, 2 runs (4 to 32 atoms): 154 to 1,274 s each on 16 vCPUs (Intel Xeon).", "r²SCAN and HSE06 levels of a strained layer in VASP, 2 runs (4 to 32 atoms): 197 to 2,419 s each on 16 vCPUs (AMD EPYC).", "r²SCAN levels of a strained layer, without and with spin–orbit coupling, in VASP, 2 runs (4 to 32 atoms): 65 to 833 s each on 16 vCPUs (AMD EPYC, Intel Xeon).", "r²SCAN relaxation of the superlattice in VASP (96 atoms): 921 s on 60 vCPUs (AMD EPYC)."]}